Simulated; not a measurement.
{"formula": "Hf6NiRh5", "space_group": "Immm", "property": "orbital make-up of the electronic states", "method": {"name": "r²SCAN, with Löwdin's projections of the states", "program": "our DFT code", "known_error": "In our tests on 61 crystals, our DFT code and VASP agreed within 0.05 eV on a centre and 1 point on a share nine times in ten, but another choice of orbitals often changes a share by 10 to 60% of itself, and typically moves a centre by 0.1 eV, or by 0.3 for an early metal's d and 0.7 for a metal's p."}, "notes": ["Our DFT code projects the states on free atoms' orbitals, made orthogonal by Löwdin's method, and our own script averages over energy, so counts and shares are approximate.", "A shell's centre is the mean energy of the middle 80% of its filled states, over all its element's atoms, and its marks are the means around their 10% and 90% points. Its count includes its share of the bonds, so a formally empty shell has one too.", "Energies are from the Fermi level, and states are counted down to −12 eV, or −17 for Hf 5d. A shell may have gaps between its marks, so its centre is a mean and needn't be a level. Weight in a distant band can pull a mark far out, and the centre too.", "Densities of states are of both spins, and are converged to about 5%, except beside narrow peaks and in dips. Those at the Fermi level are averaged over about 0.1 eV, so beside a steep edge they take in its tail.", "The rest of the states lies in shells that aren't named, such as most elements' outer s, or in no orbital, as between the atoms. Most metals' empty p shells aren't projected on, so their neighbours' counts and shares take in part of that weight.", "These states are calculated without spin–orbit coupling, which would split Hf 5d."], "values": {"filled_shells": {"Hf 5d": {"electrons_per_atom": 2.9, "centre_eV": -3.18, "lower_mark_eV": -5.1, "upper_mark_eV": -0.5}, "Ni 3d": {"electrons_per_atom": 8.8, "centre_eV": -2.26, "lower_mark_eV": -3.4, "upper_mark_eV": -0.9}, "Rh 4d": {"electrons_per_atom": 8.3, "centre_eV": -3.46, "lower_mark_eV": -4.9, "upper_mark_eV": -1.8}}, "states_at_the_fermi_level_per_eV_per_atom": 0.63, "mean_states_per_eV_per_atom_in_ranges_from_the_fermi_level": {"−1.5 to 0 eV": 0.5, "−0.3 to 0 eV": 0.59, "0 to 0.3 eV": 0.82, "0 to 1.5 eV": 1.05}, "shares_at_the_fermi_level_percent": {"Hf 5d": 51, "Rh 4d": 29, "Ni 3d": 5, "the rest": 15}, "states_at_the_fermi_level_per_eV_per_atom_of_its_element": {"Hf 5d": 0.64, "Ni 3d": 0.4, "Rh 4d": 0.43}}, "structure": {"cell": {"a": 4.537, "b": 6.548, "c": 13.742}, "sites": [["Hf", "4g", 0, 0.2418, 0], ["Hf", "8l", 0, 0.2553, 0.336], ["Ni", "2b", 0, 0.5, 0.5], ["Rh", "2c", 0.5, 0.5, 0], ["Rh", "4i", 0, 0, 0.1783], ["Rh", "4j", 0.5, 0, 0.3393]], "relaxed_in": "r²SCAN", "starting_structure": "a calculated one from the Alexandria database"}, "ground_state": {"method": "r²SCAN", "program": "our DFT code", "energy_above_hull_meV_per_atom": 73, "magnetic_order": "none"}, "notes_on_the_results": {"notes": ["Within 1.5 eV of the Fermi level the density of states, per eV and atom and averaged over about 0.1 eV, is highest (1.28) at +1.00 eV. Within 1.5 eV of the Fermi level it is lowest (0.23) at −1.20 eV."]}, "run_times": {"this_property": ["Our DFT code, r²SCAN single point with density of states (12 atoms, 8×8×8 k-mesh, 15×15×15 k-mesh for the density of states): 1.9 min on 16 vCPUs (Intel Xeon)."]}}